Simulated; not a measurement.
{"formula": "Ag2P3O9", "space_group": "P6_3/mcm", "property": "plasma frequency and Fermi velocity", "method": {"name": "r²SCAN", "program": "The DFT code and BoltzTraP2 26.3.1", "known_error": "In our tests on 28 metals, its plasma frequencies missed the measured ones by 13% in the median and were mostly too high, most of all in the magnets Fe and FeSn, at 1.7 and 2.6 times the measured."}, "notes": ["The sums over the Fermi surface are at 300 K, without spin–orbit coupling. The plasma frequency is Drude's, unscreened. All electrons are taken to have one mean free path λ, which isn't calculated. Correlations that make electrons heavier are left out.", "These are the figures of the magnetic order that is given, and can change much with that order.", "The remaining notes are on the crystal's structure and ground state.", "Without a U, r²SCAN can turn an insulating oxide or halide with moments into a metal.", "r²SCAN can give a metal moments that are too large, or that the real one lacks, and can choose the wrong order."], "caution": "Some of these results are doubtful; see the notes after them.", "values": {"plasma_frequency_eV": 0.8, "rms_fermi_velocity_1e5_m_per_s": 1.31, "resistivity_times_mean_free_path_1e-16_ohm_m2": 110, "lowest_plasma_frequency_eV": 0.56, "highest_plasma_frequency_eV": 1.13, "resistivity_times_mean_free_path_along_best_axis_1e-16_ohm_m2": 57.6, "resistivity_times_mean_free_path_along_worst_axis_1e-16_ohm_m2": 200, "spin_polarisation_of_current_percent": -100}, "structure": {"cell": {"a": 6.63, "c": 9.698}, "sites": [["Ag", "4d", "1/3", "2/3", 0], ["P", "6g", 0.2579, 0, 0.25], ["O", "6g", 0.7821, 0, 0.25], ["O", "12k", 0.3732, 0, 0.1174]], "relaxed_in": "r²SCAN", "starting_structure": "a calculated one from the Alexandria database"}, "ground_state": {"method": "r²SCAN", "program": "dft", "energy_above_hull_meV_per_atom": 3, "magnetic_order": "ferromagnetic", "kind_of_order_is_decided_in_this_method": false}, "notes_on_the_results": {"notes": ["The plasma frequency is 0.56 eV in the ab plane and 1.13 along c, with a root mean square of 0.80.", "The resistivity times λ is 200 × 10⁻¹⁶ Ω m² in the ab plane and 57.6 along c, with a harmonic mean of 110.", "The mean plasma frequency is 0.03 eV for the majority spin and 0.80 eV for the minority spin, which add in squares. In these sums the two spins have 0.00 and 0.19 states per eV and atom. With one relaxation time, the current's spin polarisation is 100%, in favour of the minority spin.", "A check of the slopes at some points suggests that the interpolation makes the plasma frequency about 4% too low.", "In this method it has few carriers, whose number rests on a slight overlap of the bands, so these figures are only rough.", "The remaining notes are on the crystal's structure and ground state.", "The magnetic order is undecided, since the lowest states are too close to rank with confidence.", "The Ag ions lie on a symmetry axis and, by a rough count from the net moment, may have their d level partly filled, and no run started from a Jahn–Teller distortion that alternates from ion to ion. So r²SCAN could have missed a gap that needs such a distortion, or an order of the orbitals or charges."]}, "run_times": {"this_property": ["r²SCAN single point with band energies, 77 runs (28 atoms, 384 k-points, spin-polarised): from 27 s (bands at 24 k-points) to 1.8 min (bands at 320 k-points) on 16 vCPUs (AMD EPYC), summing to 92 min.", "BoltzTraP2, band interpolation and Boltzmann transport, 6 runs (28 atoms): from 4 s (10 bands, 24 irreducible k-points) to 53 s (11 bands, 2,156 irreducible k-points) on 4 vCPUs (AMD EPYC), summing to 82 s.", "BoltzTraP2, band interpolation and Boltzmann transport, 2 runs (28 atoms, 11 bands): 4.7 min (5,800 irreducible k-points) and 32 min (16,072 irreducible k-points) on 32 vCPUs.", "Together these used 44 vCPU-hours."]}}